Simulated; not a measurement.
{"formula": "Mg6Ag10Zn", "space_group": "P-31m", "property": "orbital make-up of the electronic states", "method": {"name": "r²SCAN, with Löwdin's projections of the states", "program": "our DFT code", "known_error": "In our tests on 61 crystals, our DFT code and VASP agreed within 0.05 eV on a centre and 1 point on a share nine times in ten, but another choice of orbitals often changes a share by 10 to 60% of itself, and typically moves a centre by 0.1 eV, or by 0.3 for an early metal's d and 0.7 for a metal's p."}, "notes": ["Our DFT code projects the states on free atoms' orbitals, made orthogonal by Löwdin's method, and our own script averages over energy, so counts and shares are approximate.", "A shell's centre is the mean energy of the middle 80% of its filled states, over all its element's atoms, and its marks are the means around their 10% and 90% points. Its count includes its share of the bonds, so a formally empty shell has one too.", "In our tests against measurement (in arXiv:1505.05245 and arXiv:2007.11150), r²SCAN put the d states of Zn and Cd 1.6 to 3.2 eV too high.", "Energies are from the Fermi level, and states are counted down to −12 eV, or −17 for Zn 3d. A shell may have gaps between its marks, so its centre is a mean and needn't be a level. Weight in a distant band can pull a mark far out, and the centre too.", "Densities of states are of both spins, and are converged to about 5%, except beside narrow peaks and in dips. Those at the Fermi level are averaged over about 0.1 eV, so beside a steep edge they take in its tail."], "caution": "Some of these results are doubtful; see the notes after them.", "structure": {"cell": {"a": 7.946, "c": 5.618}, "sites": [["Mg", "6k", 0.3513, 0, 0.1802], ["Ag", "2c", "1/3", "2/3", 0], ["Ag", "2d", "1/3", "2/3", 0.5], ["Ag", "6k", 0.2979, 0, 0.6697], ["Zn", "1a", 0, 0, 0]], "relaxed_in": "r²SCAN", "starting_structure": "a calculated one from the Alexandria database"}, "values": {"filled_shells": {"Ag 4d": {"electrons_per_atom": 9.9, "centre_eV": -5.16, "lower_mark_eV": -6.1, "upper_mark_eV": -4.1}, "Zn 3d": {"electrons_per_atom": 10.0, "centre_eV": -7.4, "lower_mark_eV": -7.4, "upper_mark_eV": -7.2}}, "states_at_the_fermi_level_per_eV_per_atom": 0.31, "mean_states_per_eV_per_atom_in_ranges_from_the_fermi_level": {"−1.5 to 0 eV": 0.3, "−0.3 to 0 eV": 0.31, "0 to 0.3 eV": 0.33, "0 to 1.5 eV": 0.25}, "shares_at_the_fermi_level_percent": {"Ag 4d": 6, "the rest": 94}, "states_at_the_fermi_level_per_eV_per_atom_of_its_element": {"Ag 4d": 0.033, "Zn 3d": 0.003}}, "ground_state": {"method": "r²SCAN", "program": "our DFT code", "energy_above_hull_meV_per_atom": 88, "magnetic_order": "none"}, "notes_on_the_results": {"notes": ["Within 1.5 eV of the Fermi level the density of states, per eV and atom and averaged over about 0.1 eV, is highest (0.35) at +0.10 eV. Within 1.5 eV of the Fermi level it is lowest (0.18) at +1.35 eV.", "The rest of the states lies in shells that aren't named, such as most elements' outer s, or in no orbital, as between the atoms. At the Fermi level it is so large that the named shells are a poor description. Most metals' empty p shells aren't projected on, so their neighbours' counts and shares take in part of that weight."]}, "run_times": {"this_property": ["Our DFT code, r²SCAN single point with density of states (17 atoms, 175 k-points, 1,200-point k-mesh for the density of states): 59 s on 16 vCPUs (Intel Xeon)."]}}